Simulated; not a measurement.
{"formula": "Na2Mn(SO4)2·2H2O", "space_group": "P2_1/c", "property": "relaxed structure and formation energy", "method": {"name": "r²SCAN+U (U = 1.7 eV on Mn)", "program": "dft", "known_error": "On oxides and halides with a U in our tests, it missed measured formation enthalpies by 0.03 eV per atom and volumes by 1% on average. Its competing phases and elements may have used any of our builds. Put on one zero, their energies agreed within 0.13 meV per atom in nine of ten, but about one magnetic run in fifty ended in another state."}, "notes": ["The hull is built from a list of measured and predicted phases of these elements, in the same method. Most of those were relaxed by a learned potential and then loosely by DFT, which in a few left the potential's cell as it was.", "The energies of the metals with a U, and of O₂, F₂ and Cl₂, each have a shift that is fitted to measured formation enthalpies.", "The formation energy leaves out zero-point energy, which matters with so much hydrogen.", "A label such as H1 counts that element's sites, in the structure's order.", "The formation energy is relative to bcc Na, Mn's fitted energy, H₂ molecules, orthorhombic S₈ and O₂'s fitted energy.", "Our list of phases has no other structure of this formula, so none was compared.", "Its gap is called direct or indirect in the zone of the magnetic cell, which is twice as large as the crystal's primitive cell and folds its bands.", "In our tests on oxides of divalent Mn or Ni, the gap in r²SCAN with a U was mostly too narrow, by up to 1.8 eV.", "r²SCAN+U can choose the wrong magnetic order, or give one to a crystal that really has none."], "values": {"formation_energy_eV_per_atom": -1.7, "energy_above_hull_meV_per_atom": 0, "band_gap_eV": 4.83, "gap_is_direct": false, "least_direct_gap_eV": 4.89, "density_g_per_cm3": 2.77, "volume_Å3_per_atom": 10.37, "magnetic_order": "antiferromagnetic", "kind_of_order_is_decided_in_this_method": true, "net_moment_μB_per_formula_unit": 0.0, "dimensions_of_bonding": 3, "is_polar": false, "nearest_neighbours_Å": {"H–O": 0.98, "S–O": 1.46, "Mn–O": 2.14, "Na–O": 2.34}, "neighbours": {"Na": "8 O at 2.34 to 2.91 Å [1 more O at 3.42 Å]", "Mn": "6 O (2 at 2.14, 2 at 2.18 and 2 at 2.25 Å) [MnO₆ octahedron, angles 85 to 95°]", "H1 and H2": "1 O at 0.98 to 0.99 Å, facing 1 O at 1.68 to 1.69 Å (O–H···O 163 to 167°)", "S": "4 O (1 at 1.46, 1 at 1.48 and 2 at 1.50 Å)", "O1": "1 S at 1.46 Å and 1 Na at 2.50 Å", "O2": "2 H at 0.98 and 0.99 Å (105° apart), 1 Mn at 2.14 Å and 1 Na at 2.34 Å", "O3": "1 S at 1.50 Å, 1 Mn at 2.18 Å (S–O–Mn 136°) and 2 Na at 2.44 and 2.91 Å", "O4": "1 S at 1.50 Å, 1 Mn at 2.25 Å (S–O–Mn 127°) and 2 Na at 2.52 and 2.66 Å", "O5": "1 S at 1.48 Å and 2 Na at 2.45 and 2.66 Å"}, "shortest_distances_of_other_pairs_Å": {"Na–S": 3.02, "Na–Mn": 3.49}, "lowest_mixture_of_other_formulas": [{"formula": "Na2Mn(SO4)2·4H2O", "space_group": "P2_1/c", "share_of_atoms": 0.526, "formation_energy_eV_per_atom": -1.554}, {"formula": "Na6Mn(SO4)4", "space_group": "P2_1/c", "share_of_atoms": 0.284, "formation_energy_eV_per_atom": -2.017, "structure_is_from": "the Materials Project"}, {"formula": "MnSO4·H2O", "space_group": "C2/c", "share_of_atoms": 0.19, "formation_energy_eV_per_atom": -1.616}], "energy_above_that_mixture_meV_per_atom": -3}, "measured": ["Measured at an unlisted temperature: a = 5.824 Å, b = 12.999 Å, c = 5.497 Å and β = 106.05° (Zeitschrift für Kristallographie 218, 201, 2003; COD 8103793). The relaxed volume is 1.5% smaller. In the measured cell, the relaxed fractional coordinates put every atom but H within 0.03 Å of its measured place, and every H within 0.24 Å. A measured place of H is often rough, above all where it was found with X-rays, which hardly see H and put it too near the atom that it is bonded to.", "Measured: density 2.752 g/cm³ (X-ray density).", "Measured: formation enthalpy -732.7 kcal/mol for Na2Mn(SO4)2(H2O)2 (298 K).", "Measured: volume 10.52 Å³/atom (diffraction)."], "structure": {"cell": {"a": 5.768, "b": 12.93, "c": 5.507, "beta": 106.35}, "sites": [["Na", "4e", 0.421, 0.119, 0.7438], ["Mn", "2a", 0, 0, 0], ["H", "4e", 0.0924, 0.2071, -0.0041], ["H", "4e", 0.3195, 0.1571, 0.1842], ["S", "4e", 0.2302, 0.6177, 0.074], ["O", "4e", 0.006, 0.1685, 0.4848], ["O", "4e", 0.1906, 0.1436, 0.0269], ["O", "4e", 0.2368, 0.5421, 0.8702], ["O", "4e", 0.2776, 0.5596, 0.318], ["O", "4e", 0.4277, 0.693, 0.0912]], "relaxed_in": "r²SCAN+U (U = 1.7 eV on Mn)", "before_relaxation": {"source": "a measured one from the Crystallography Open Database", "space_group": "P2_1/c", "cell": {"a": 5.824, "b": 12.999, "c": 5.497, "beta": 106.05}, "sites": [["Na", "4e", 0.423, 0.1198, 0.7468], ["Mn", "2a", 0, 0, 0], ["H", "4e", 0.107, 0.198, 0.003], ["H", "4e", 0.286, 0.15, 0.156], ["S", "4e", 0.2287, 0.6176, 0.0733], ["O", "4e", 0.0032, 0.1689, 0.4837], ["O", "4e", 0.1897, 0.1429, 0.0273], ["O", "4e", 0.2343, 0.543, 0.869], ["O", "4e", 0.2735, 0.5595, 0.3158], ["O", "4e", 0.4254, 0.6913, 0.0916]]}}, "notes_on_the_results": {"notes": ["DFT reaches this structure both by itself and after a learned potential has taken the relaxation's first steps. No distortion of lower symmetry was looked for, except any that an order of spins or orbitals brings, so the crystal may be unstable against one.", "Through its 8 O, Na shares edges with 2 Na, 2 Mn and 2 S, and corners with 2 Na, 1 Mn and 3 S. Through its 6 O, Mn shares edges with 4 Na, and corners with 2 Na and 4 S. Through its 4 O, S shares edges with 2 Na, and corners with 3 Na and 2 Mn.", "The relaxed crystal is itself among the listed phases, one from the Materials Project, and the Materials Project or the COD lists a sample in its space group.", "Occupations of the d shells' natural orbitals, out of 1 for each spin, with U = 1.7 eV on Mn: Mn, majority 1.00 × 3, 0.99 × 2 and minority 0.09, 0.07, 0.02 × 2, 0.01."]}, "run_times": {"relaxation_and_ground_state": ["The learned potential PET-OMat, first guess at the structure, which DFT may not use (38 atoms): 13 s on 4 vCPUs (AMD EPYC).", "r²SCAN+U single point, 17 runs (spin-polarised): from 10 s (38 atoms, 24 k-points, light settings) to 71 s (76 atoms, 56 k-points) on 16 vCPUs (AMD EPYC), summing to 6.3 min.", "r²SCAN+U relaxation, 2 runs (38 atoms, spin-polarised): 28 s (18 k-points, 7 steps) and 34 s (24 k-points, 8 steps) on 16 vCPUs (AMD EPYC).", "r²SCAN+U single point with band energies, 2 runs (76 atoms, 56 k-points, spin-polarised): 1.9 min (bands at 21 k-points) and 2.9 min (bands at 50 k-points) on 16 vCPUs (AMD EPYC).", "Together these used 3.3 vCPU-hours."]}}